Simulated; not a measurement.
{"formula": "Pd8Au3", "space_group": "C2/m", "property": "orbital make-up of the electronic states", "method": {"name": "r²SCAN, with Löwdin's projections of the states", "program": "our DFT code", "known_error": "In our tests on 61 crystals, our DFT code and VASP agreed within 0.05 eV on a centre and 1 point on a share nine times in ten, but another choice of orbitals often changes a share by 10 to 60% of itself, and typically moves a centre by 0.1 eV, or by 0.3 for an early metal's d and 0.7 for a metal's p."}, "notes": ["Our DFT code projects the states on free atoms' orbitals, made orthogonal by Löwdin's method, and our own script averages over energy, so counts and shares are approximate.", "A shell's centre is the mean energy of the middle 80% of its filled states, over all its element's atoms, and its marks are the means around their 10% and 90% points. Its count includes its share of the bonds, so a formally empty shell has one too.", "Energies are from the Fermi level, and states are counted down to −12 eV. A shell may have gaps between its marks, so its centre is a mean and needn't be a level. Weight in a distant band can pull a mark far out, and the centre too.", "Densities of states are of both spins, and are converged to about 5%, except beside narrow peaks and in dips. Those at the Fermi level are averaged over about 0.1 eV, so beside a steep edge they take in its tail.", "The rest of the states lies in shells that aren't named, such as most elements' outer s, or in no orbital, as between the atoms. Most metals' empty p shells aren't projected on, so their neighbours' counts and shares take in part of that weight.", "These states are calculated without spin–orbit coupling, which would split Au 5d."], "caution": "The crystal's structure or ground state is in some doubt; see the notes after the results.", "values": {"filled_shells": {"Pd 4d": {"electrons_per_atom": 9.3, "centre_eV": -2.23, "lower_mark_eV": -4.7, "upper_mark_eV": -0.4}, "Au 5d": {"electrons_per_atom": 9.7, "centre_eV": -3.94, "lower_mark_eV": -5.3, "upper_mark_eV": -1.2}}, "states_at_the_fermi_level_per_eV_per_atom": 1.19, "mean_states_per_eV_per_atom_in_ranges_from_the_fermi_level": {"−1.5 to 0 eV": 1.84, "−0.3 to 0 eV": 1.74, "0 to 0.3 eV": 0.77, "0 to 1.5 eV": 0.36}, "shares_at_the_fermi_level_percent": {"Pd 4d": 86, "Au 5d": 8, "the rest": 6}, "states_at_the_fermi_level_per_eV_per_atom_of_its_element": {"Pd 4d": 1.4, "Au 5d": 0.34}}, "structure": {"cell": {"a": 8.882, "b": 3.953, "c": 10.154, "beta": 105.34}, "sites": [["Pd", "4i", 0.1812, 0, 0.2716], ["Pd", "4i", 0.2722, 0, 0.9092], ["Pd", "4i", 0.3629, 0, 0.5463], ["Pd", "4i", 0.4548, 0, 0.1814], ["Au", "2a", 0, 0, 0], ["Au", "4i", 0.0922, 0, 0.6377]], "relaxed_in": "r²SCAN", "starting_structure": "a calculated one from the Alexandria database"}, "ground_state": {"method": "r²SCAN", "program": "our DFT code", "energy_above_hull_meV_per_atom": 2, "magnetic_order": "ferromagnetic", "kind_of_order_is_decided_in_this_method": false}, "notes_on_the_results": {"notes": ["Within 1.5 eV of the Fermi level the density of states, per eV and atom and averaged over about 0.1 eV, is highest (2.29) at −0.35 eV. Within 1.5 eV of the Fermi level it is lowest (0.23) at +0.55 eV.", "The remaining notes are on the crystal's structure and ground state.", "The magnetic order is undecided, since the lowest states are too close to rank with confidence. DFT often gives a metal weak moments that the real one lacks, so this one's may not be real."]}, "run_times": {"this_property": ["Our DFT code, r²SCAN single point with density of states (11 atoms, 10×10×10 k-mesh, 18×18×18 k-mesh for the density of states, spin-polarised): 5.7 min on 16 vCPUs (AMD EPYC)."]}}